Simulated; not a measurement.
{"formula": "Sr2TaMoO6", "space_group": "I4/m", "property": "surface energy and band edges", "of": {"face": "(1 0 1)", "terminations": ["half a plane of O, with SrO at 0.20 Å beneath it as cut", "half a plane of O, with Mo at 0.98 Å beneath it as cut"]}, "method": {"name": "r²SCAN+U (U = 2.7 eV on Mo) on a slab", "program": "dft"}, "notes": ["The cut leaves half of one plane on each side, and a face that ends in a whole plane can have very different values.", "The cut breaks 24.8 Sr–O (2.61 to 3.14 Å), 8.9 Mo–O (2.10 to 2.11 Å) and 1.8 Ta–O (1.98 Å) bonds per nm², for the two new faces together.", "The slab's two sides differ, so its energy and stress are their means, and any pair of numbers is in the order of the terminations.", "With a U, the d or f electrons at a face may have several states, and no other was sought.", "The slab is bare and stoichiometric. A learned potential (PET-OMat) chose its cut.", "The values leave out spin–orbit coupling.", "The remaining notes are on the crystal's structure and ground state.", "The gap in r²SCAN+U may be too narrow, but a U on Mo or W can also open a gap in a crystal that is really a metal.", "r²SCAN+U can choose the wrong magnetic order, or give one to a crystal that really has none."], "caution": "Some of these results are doubtful; see the notes after them.", "values": {"mean_surface_energy_J_per_m2": null, "ionisation_energy_eV": null, "electron_affinity_eV": null}, "structure": {"cell": {"a": 5.674, "c": 8.161}, "sites": [["Sr", "4d", 0, 0.5, 0.25], ["Ta", "2a", 0, 0, 0], ["Mo", "2b", 0, 0, 0.5], ["O", "4e", 0, 0, 0.2428], ["O", "8h", 0.194, 0.2902, 0]], "relaxed_in": "r²SCAN+U (U = 2.7 eV on Mo)", "starting_structure": "a calculated one, made by putting other elements into a structure from the Materials Project or the Crystallography Open Database and relaxing it with the learned potential PET-OMat", "slab": {"atoms": 100, "thickness_A": 23.3, "surface_cell": {"a": 5.67, "b": 9.94, "gamma": 90.0}}}, "ground_state": {"method": "r²SCAN+U", "program": "dft", "energy_above_hull_meV_per_atom": 0, "magnetic_order": "antiferromagnetic"}, "notes_on_the_results": {"notes": ["As cut, the slab has an electric field inside, from a polar cut or from charge that passes between its sides, and it wasn't relaxed. Another termination of this face needn't have one. Such a field tilts a slab's levels, and makes its energy depend on its thickness. So its figures are unreliable, and none is given as a value.", "The remaining notes are on the crystal's structure and ground state.", "The lowest calculated mixture of competing phases rests on the fitted energy of Mo, with which that metal's compounds are usually off by 0.1 eV for each of its atoms, and seldom by over 0.3. Alloys and other metal-rich compounds of Mo are left out in r²SCAN+U, and one of them might lower the mixture."], "on_the_method": {"known_error": "None applies, since it gives no value."}}, "run_times": {"this_property": ["The learned potential PET-OMat, first guess at the structure, which DFT may not use (20 atoms): 16 s on 4 vCPUs (AMD EPYC).", "The learned potential PET-OMat, screening and relaxations of candidate slabs, 4 runs: from 1.7 min (at most 96 atoms, 1 face) to 10 min (at most 200 atoms, 7 faces) on 16 vCPUs (AMD EPYC), summing to 20 min.", "r²SCAN+U single point, 16 runs (spin-polarised): from 40 s (40 atoms, 9 k-points, cell with vacuum) to 33 min (100 atoms, 60 k-points, cell with vacuum) on 16 vCPUs (Intel Xeon), summing to 97 min.", "r²SCAN+U single point, 3 runs (20 atoms, spin-polarised): from 17 s (48 k-points) to 31 s (72 k-points) on 4 vCPUs (Intel Xeon), summing to 69 s.", "r²SCAN+U relaxation in a fixed cell, 6 runs (spin-polarised, cell with vacuum): from 49 s (40 atoms, 9 k-points, 6 steps) to 4.8 min (100 atoms, 6 k-points, 10 steps) on 16 vCPUs (Intel Xeon), summing to 13 min.", "r²SCAN+U single point with band energies, 3 runs (spin-polarised, cell with vacuum): from 2.5 min (60 atoms, 16 k-points, bands at 20 k-points) to 11 min (100 atoms, 12 k-points, bands at 22 k-points) on 16 vCPUs (Intel Xeon), summing to 20 min.", "r²SCAN+U single point with band energies (20 atoms, 32 k-points, bands at 1 k-point, spin-polarised): 20 s on 4 vCPUs (Intel Xeon).", "HSE06 single point with band energies (20 atoms, 32 k-points, bands at 1 k-point, spin-polarised): 37 s on 16 vCPUs (AMD EPYC).", "PBEsol+U single point (20 atoms, 18 k-points, spin-polarised): 8 s on 4 vCPUs (AMD EPYC).", "HSE06 single point (20 atoms, 32 k-points, spin-polarised): 1.8 min on 16 vCPUs (AMD EPYC).", "HSE06 single point, 3 runs (spin-polarised, cell with vacuum): from 3.0 min (40 atoms, 9 k-points) to 11 min (60 atoms, 6 k-points) on 16 vCPUs (Intel Xeon), summing to 17 min.", "Together these used 45 vCPU-hours.", "These runs were for 5 cuts of its faces together."]}}